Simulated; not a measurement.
{"formula": "Ba3ScB9O18", "space_group": "P6_3/m", "property": "elastic stiffness", "method": {"name": "r²SCAN, from the stresses under strains of about 1% with the atoms relaxed, at 0 K", "program": "dft", "known_error": "In our tests of r²SCAN on semiconductors and insulators without moments, the bulk modulus was typically 6% from the measured one (167 crystals), and the shear modulus 4%, mostly too high (57)."}, "notes": ["The constants are the independent ones, in Voigt's notation, with x along a and y in the plane of a and b.", "The first three moduli are a polycrystal's, as Hill's means of Reuss's and Voigt's bounds, and they give the sound speeds and the Debye temperature. The hydrostatic bulk modulus is a single crystal's, in the limit of zero pressure. The minimum conductivity is Cahill's estimate of what vibrations alone would carry in the same solid fully disordered, at high temperature, and isn't the crystal's.", "An elastically stable crystal can still have unstable vibrations.", "The remaining notes are on the crystal's structure and ground state.", "The gap in r²SCAN is typically 20 to 30% too narrow, by our tests."], "values": {"bulk_modulus_GPa": 61.6, "shear_modulus_GPa": 34.7, "young_modulus_GPa": 87.6, "poisson_ratio": 0.26, "elastically_stable": true, "elastic_constants_GPa": {"C11": 171, "C12": 51.5, "C13": 28.8, "C33": 64.6, "C44": 19.7}, "density_g_per_cm3": 3.83, "hydrostatic_bulk_modulus_GPa": 53.8, "bulk_modulus_bounds_GPa": [53.8, 69.4], "shear_modulus_bounds_GPa": [29.7, 39.6], "universal_anisotropy_index": 2.0, "bulk_over_shear_modulus": 1.78, "young_moduli_along_x_y_z_GPa": [148, 148, 57.1], "linear_compressibilities_along_x_y_z_per_TPa": [2.82, 2.82, 13.0], "longitudinal_sound_speed_km_per_s": 5.3, "transverse_sound_speed_km_per_s": 3.01, "mean_sound_speed_km_per_s": 3.34, "debye_temperature_K": 438, "minimum_lattice_thermal_conductivity_W_per_m_K": 1.2}, "structure": {"cell": {"a": 7.165, "c": 16.418}, "sites": [["Ba", "2a", 0, 0, 0.25], ["Ba", "4f", "1/3", "2/3", 0.1268], ["Sc", "2b", 0, 0, 0], ["B", "6h", 0.4947, 0.115, 0.25], ["B", "12i", 0.1691, 0.4447, 0.5787], ["O", "6h", 0.0844, 0.4163, 0.25], ["O", "6h", 0.4564, 0.2894, 0.25], ["O", "12i", 0.012, 0.2413, 0.5781], ["O", "12i", 0.1199, 0.6116, 0.5785]], "relaxed_in": "r²SCAN", "starting_structure": "a calculated one from the Materials Project"}, "ground_state": {"method": "r²SCAN", "program": "dft", "energy_above_hull_meV_per_atom": 1, "magnetic_order": "none"}, "run_times": {"this_property": ["r²SCAN relaxation in a fixed cell for the elastic constants, 5 runs (62 atoms, 32 k-points): from 25 s (3 steps) to 96 s (7 steps) on 16 vCPUs (AMD EPYC), summing to 4.5 min."]}}